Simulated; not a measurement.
{"formula": "Cu", "space_group": "P6_3/mmc", "property": "electron–phonon coupling and superconductivity", "method": {"name": "Harmonic phonons and their coupling to the electrons by linear response in r²SCAN, without spin–orbit coupling, and then the isotropic Eliashberg equations, with an assumed μ* of 0.13, the conventional value (arXiv:cond-mat/9604124), which we take at the phonons' root mean square energy", "program": "dft", "known_error": "In our tests on 39 superconductors it gave 0.3 to 5.5 times the measured transition temperature, and typically 1.3 times, on 20 its λ was typically 1.5 times the value inferred from experiment, and a few metals that hardly superconduct, or don't, got transitions of up to 12 K."}, "notes": ["The mesh of phonons stands for a supercell 13 Å wide. The electrons' smearing of 0.4 eV, with which the phonons were calculated, can hide a weak charge-density wave. For the sums over the Fermi surface, the phonons and their coupling were interpolated onto a much denser mesh.", "With an eighth of the points on the mesh for the Fermi surface, λ comes out within 1%. The full mesh's density of states is within 3% of the converged one. The phonons' own mesh wasn't refined. At q = (0.5, 0, 0) and q = (0.5, 0, 0.5) in the reciprocal axes of the cell that is given, where a distortion would double the primitive cell, the phonons are merely interpolated, so an instability there could be missed.", "A transition temperature of zero means that none was found down to 0.1 K."], "values": {"electron_phonon_coupling_lambda": 0.14, "three_lowest_branches_share_of_lambda_percent": 34, "most_strongly_coupled_share_of_the_zone_that_gives_half_of_lambda_percent": 40, "superconducting_temperature_K": 0.0, "superconducting_temperature_at_other_mu_star_K": {"0.10": 0, "0.16": 0}, "superconducting_temperature_anisotropic_K": 0.0, "sommerfeld_coefficient_with_phonon_enhancement_mJ_per_K2_per_mol_of_formula_units": 0.79, "states_of_both_spins_at_fermi_level_per_eV_per_atom": 0.3, "plasma_energy_eV": 8.9, "root_mean_square_fermi_speed_1e6_m_per_s": 1.08, "coupling_weighted_logarithmic_mean_phonon_energy_meV": 18, "coupling_weighted_root_mean_square_phonon_energy_meV": 20, "lambda_times_mean_square_phonon_energy_meV2": 58, "phonon_energy_below_which_half_of_lambda_lies_meV": 19, "highest_phonon_energy_meV": 32}, "measured": ["Measured on Cu (fcc, Fm-3m): Sommerfeld coefficient 0.695 mJ/(K²·mol of atoms).", "Measured on Cu (Fm-3m): Sommerfeld coefficient 0.695 mJ/(K²·mol of atoms) (critically evaluated literature value).", "Measured on Cu (Fm-3m): Sommerfeld coefficient 0.69 mJ/(K²·mol of atoms) (low temperature, low-temperature heat capacity).", "Measured on Cu (Fm-3m): electron–phonon coupling constant 0.13 (average over Fermi surface).", "Measured on Cu (Fm-3m): electron–phonon coupling constant 0.08 (femtosecond pump-probe reflectivity).", "Measured on Cu (Fm-3m): plasma energy 8.76 eV (Drude fit to optical data).", "Measured on Cu (Fm-3m): plasma energy 9.3 eV (optical constants).", "Measured on Cu (phase not stated): plasma energy 8.8 eV (Drude, interband term separate)."], "structure": {"cell": {"a": 2.528, "c": 8.272}, "sites": [["Cu", "2a", 0, 0, 0], ["Cu", "2c", "1/3", "2/3", 0.25]], "relaxed_in": "r²SCAN", "starting_structure": "a calculated one from the Alexandria database"}, "ground_state": {"method": "r²SCAN", "program": "dft", "energy_above_hull_meV_per_atom": 4, "magnetic_order": "none"}, "notes_on_the_results": {"notes": ["The remaining notes are on the crystal's structure and ground state.", "r²SCAN puts another form of this element lower, and its energy above the hull is measured from that."]}, "run_times": {"this_property": ["r²SCAN single point (4 atoms, 243 k-points): 7 s on 4 vCPUs (Intel Xeon).", "r²SCAN relaxation (4 atoms, 1,125 k-points, 7 steps): 16 s on 4 vCPUs (Intel Xeon).", "r²SCAN relaxation (4 atoms, 5,408 k-points, 5 steps): 9 s on 16 vCPUs (AMD EPYC).", "r²SCAN DFPT electron–phonon coupling with its ground state, Boltzmann resistivity and Eliashberg equations (4 atoms, 1,350 k-points, 50-point q-mesh, 25,600-point fine k- and q-mesh): 20 min on 60 vCPUs (Intel Xeon).", "Together these used 20 vCPU-hours."]}}